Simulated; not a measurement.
{"formula": "Rb3SbO4", "space_group": "I-42m", "property": "band gap", "method": {"name": "HSE06, without phonons or spin–orbit coupling, but for the values that name the coupling", "program": "dft", "known_error": "In our tests on crystals other than halides to which it gave 4 to 6 eV, HSE06 missed 14 measured band gaps by 0.4 eV on average, nearly always too narrow, and 28 edges of absorption by as much, either way."}, "notes": ["The change that spin–orbit coupling makes to the gap is from HSE06 made self-consistent with it.", "Coordinates of k are in the reciprocal axes of the conventional cell."], "caution": "The crystal's structure or ground state is in some doubt; see the notes after the results.", "values": {"band_gap_eV": 4.13, "gap_type": "indirect", "valence_top_at": "zone-boundary point k = (0, 0, 1)", "conduction_bottom_at": "Γ", "least_direct_gap_eV": 4.22, "least_direct_gap_at": "Γ", "band_gap_with_spin_orbit_eV": 4.13, "least_direct_gap_with_spin_orbit_eV": 4.22}, "structure": {"cell": {"a": 5.95, "c": 10.925}, "sites": [["Rb", "2a", 0, 0, 0], ["Rb", "4d", 0, 0.5, 0.25], ["Sb", "2b", 0, 0, 0.5], ["O", "8i", 0.1845, 0.1845, 0.4019]], "relaxed_in": "r²SCAN+rVV10", "starting_structure": "a calculated one, made by putting other elements into a structure from the Materials Project or the Crystallography Open Database and relaxing it with the learned potential PET-OMat"}, "ground_state": {"method": "r²SCAN+rVV10", "program": "dft", "energy_above_hull_meV_per_atom": 61, "band_gap_eV": 2.95, "band_gap_with_spin_orbit_eV": 2.95, "magnetic_order": "none"}, "notes_on_the_results": {"notes": ["The remaining notes are on the crystal's structure and ground state.", "The crystal lies 61 meV per atom above another structure of this formula, one from Alexandria in space group Pnma."]}, "run_times": {"this_property": ["HSE06 single point with band energies (8 atoms, 75 k-points, bands at 4 k-points): 16 s on 16 vCPUs (Intel Xeon).", "HSE06 single point (8 atoms, 16 k-points): 11 s on 16 vCPUs (Intel Xeon).", "HSE06+SOC single point (8 atoms, 16 k-points): 32 s on 16 vCPUs (Intel Xeon).", "Together these used 16 vCPU-minutes."]}}